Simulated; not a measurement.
{"formula": "AgInGeSe4", "space_group": "I-4", "property": "effective masses", "method": {"name": "r²SCAN+rVV10 without spin–orbit coupling or phonons, as the bare bands' conductivity masses, averaged over each edge's carriers at 300 K", "program": "The DFT code and BoltzTraP2 26.3.1", "known_error": "In our tests against HSE06 with spin–orbit coupling, r²SCAN's mean masses were 8% off for the electrons of 12 semiconductors and 13% off for the holes of nine, which were mostly too light."}, "notes": ["A carrier's mass is the harmonic mean over directions.", "The distance to the next band is the least at one k-point, among the states within 0.1 eV of the edge.", "Spin–orbit coupling on its heavy atoms can change the masses markedly.", "Spin–orbit coupling splits a degenerate valence top, and can make the holes' density-of-states mass lighter.", "The remaining notes are on the crystal's structure and ground state.", "r²SCAN+rVV10 puts Cu's and Ag's filled d levels too high, so such a compound's gap is typically 0.6 to 1.1 eV too narrow, and can close."], "caution": "The crystal's structure or ground state is in some doubt; see the notes after the results.", "values": {"electron_mass_mₑ": 0.2, "electron_masses_by_direction_mₑ": {"in the ab plane": 0.17, "along c": 0.3}, "electron_density_of_states_mass_mₑ": 0.2, "effective_density_of_conduction_states_at_300_K_per_cm3": 2.2e+18, "conduction_bottom_at": "Γ", "distance_to_the_next_conduction_band_eV": 1.25, "hole_mass_mₑ": 1.1, "hole_masses_by_direction_mₑ": {"in the ab plane": 1.1, "along c": 1.1}, "hole_density_of_states_mass_mₑ": 2.2, "effective_density_of_valence_states_at_300_K_per_cm3": 8.2e+19, "valence_top_at": "Γ", "distance_to_the_next_valence_band_eV": 0.0}, "structure": {"cell": {"a": 6.02, "c": 10.547}, "sites": [["Ag", "2a", 0, 0, 0], ["In", "2b", 0, 0, 0.5], ["Ge", "2c", 0, 0.5, 0.25], ["Se", "8g", 0.2435, 0.2524, 0.356]], "relaxed_in": "r²SCAN+rVV10", "starting_structure": "a calculated one from the Alexandria database"}, "ground_state": {"method": "r²SCAN+rVV10", "program": "dft", "energy_above_hull_meV_per_atom": 19, "magnetic_order": "none"}, "notes_on_the_results": {"notes": ["Two bands meet at the valence top.", "The remaining notes are on the crystal's structure and ground state.", "The crystal lies 19 meV per atom above another structure of this formula, one from the Materials Project in space group I-4 too but with its atoms arranged differently."]}, "run_times": {"this_property": ["r²SCAN+rVV10 single point with band energies (7 atoms, 4×4×4 k-mesh, bands at 44 k-points): 17 s on 4 vCPUs (AMD EPYC).", "r²SCAN+rVV10 single point with band energies, 5 runs (7 atoms, 4×4×4 k-mesh): from 10 s (bands at 166 k-points) to 19 s (bands at 320 k-points) on 16 vCPUs (AMD EPYC), summing to 70 s.", "BoltzTraP2, band interpolation and Boltzmann transport (7 atoms, 4 bands, 721 irreducible k-points): 35 s on 4 vCPUs (AMD EPYC).", "Together these used 22 vCPU-minutes."]}}